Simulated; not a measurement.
{"formula": "Cs8Fe2O7", "space_group": "P2_1/c", "property": "altermagnetism and spin splitting", "method": {"name": "r²SCAN+U (U = 2.5 eV on Fe)", "program": "dft", "known_error": "Its classing of a given order agreed with a second analysis for all 137 antiferromagnets in our tests, so it is as sure as the calculated order and structure."}, "notes": ["These values belong to the calculated collinear order, which may well not be the real one, and another order would have others.", "The remaining notes are on the crystal's structure and ground state.", "In our tests on oxides, the gap in r²SCAN with a U missed measured ones by 0.5 eV on average, and was about as often too wide as too narrow.", "r²SCAN+U can choose the wrong magnetic order, or give one to a crystal that really has none."], "structure": {"cell": {"a": 7.4, "b": 17.992, "c": 7.223, "beta": 119.13}, "sites": [["Cs", "4e", 0.2172, 0.1923, 0.7628], ["Cs", "4e", 0.2298, 0.5074, 0.2674], ["Cs", "4e", 0.246, 0.7142, 0.2905], ["Cs", "4e", 0.3627, 0.0837, 0.3555], ["Fe", "4e", 0.1371, 0.594, 0.6367], ["O", "2a", 0, 0, 0], ["O", "4e", 0.0296, 0.1729, 0.0419], ["O", "4e", 0.1496, 0.6047, 0.904], ["O", "4e", 0.4033, 0.5974, 0.6613]], "relaxed_in": "r²SCAN+U (U = 2.5 eV on Fe)", "starting_structure": "a calculated one from the Materials Project"}, "values": {"is_altermagnet": false, "largest_spin_moment_within_a_sphere_μB": 3.69, "best_other_order_less_best_altermagnet_meV_per_magnetic_atom": -60}, "ground_state": {"method": "r²SCAN+U", "program": "dft", "energy_above_hull_meV_per_atom": 0, "magnetic_order": "antiferromagnetic"}, "notes_on_the_results": {"notes": ["In the calculated order, spins are opposed in all of the Fe–Fe pairs at 3.94 Å. The real crystal's pattern can be another.", "It isn't an altermagnet, since an inversion takes one spin's atoms to the other's, which makes the two spins' bands the same at every k-point. Of the orders that were searched, the best altermagnet lies 60 meV per Fe higher. That compares the best order of each sort on the structure and k-points of the search's rougher runs, and so leaves out what each gains by relaxing."]}}